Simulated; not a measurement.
{"formula": "Y5ScN6", "space_group": "C2/m", "property": "point defect", "of": {"defect": "S on N's site", "site": ["N", "8j", 0.2443, 0.3375, 0.7455]}, "method": {"name": "HSE06 supercell at one k-point, with the atoms held where r²SCAN left them after a search in PBEsol, and corrected for its size", "program": "VASP 6.6.1, with our DFT code for the band gap and the permittivities, and pydefect 0.10.1 for the correction"}, "notes": ["Charges from +1 to −1 were calculated, in a supercell of 60 atoms whose images lie 9.7 Å apart. There, at one mean-value k-point, away from Γ, VASP relaxed eleven defect structures with PBEsol, and then, with r²SCAN, the best at each charge that the defect held. A relaxation stops, often at its first step in the second functional, once it is predicted to gain under 4 meV more in the first or 8 meV in the second, and that gain is counted. One that runs out of steps may have up to 50 meV left. The size correction (after Kumagai and Oba) uses a static permittivity of 94 to 135 by axis. Of two sites it is on the one that is lowest at a charge of +1, by 0.04 eV in PBEsol. Its other charges were started only there, and on another site its levels may differ.", "Only the nearest neighbours are listed, so longer bonds may be left out.", "A shallow level's depth isn't the hybrid's own, since the model takes its mass and permittivity from the study in r²SCAN."], "caution": "Some of these results are doubtful; see the notes after them.", "structure": {"cell": {"a": 5.923, "b": 10.26, "c": 5.92, "beta": 109.47}, "sites": [["Y", "2a", 0, 0, 0], ["Y", "4g", 0, 0.335, 0], ["Y", "4h", 0, 0.1669, 0.5], ["Sc", "2d", 0, 0.5, 0.5], ["N", "4i", 0.2568, 0, 0.7452], ["N", "8j", 0.2443, 0.3375, 0.7455]], "relaxed_in": "r²SCAN", "starting_structure": "a calculated one from the Alexandria database"}, "values": {"host_band_gap_eV": 1.07, "stable_charges": [1, 0], "transition_levels": [{"charges": "+1/0", "above_valence_band_eV": 1.07, "below_conduction_band_eV": 0.0, "kind": "shallow donor"}]}, "ground_state": {"method": "r²SCAN", "program": "our DFT code", "energy_above_hull_meV_per_atom": 35, "magnetic_order": "none"}, "notes_on_the_results": {"notes": ["VASP then ran HSE06 on two of the defect's structures and on the perfect cell, with the atoms held. Those are the states that were stable in r²SCAN or might become so, and the hybrid hasn't tested any other charge. The valence-band top is the perfect cell's highest level, moved by r²SCAN's step from its k-point to the true top, and the gap of 1.1 eV is HSE06's by our DFT code.", "As the Fermi level rises through the gap, the defect's charge goes from +1 to 0. (+1/0) is shallow: no deeper state of its electron was found, and a hydrogen-like model with a calculated band mass of 0.23 free-electron masses binds it by under 0.01 eV. No negative state was found to be stable in the gap.", "Counting from the valence-band top, the study from r²SCAN's energies, in the same gap, has (+1/0) shallow, under 0.01 eV from the conduction-band bottom by a hydrogen-like model.", "At a charge of +1, it has 1 Sc at 2.52 Å and 5 Y at 2.58 to 2.65 Å, where N had 1 Sc at 2.36 Å and 5 Y at 2.41 to 2.49 Å.", "In HSE06 some of the charge is in a band at a charge of 0, so that state is left out.", "At a charge of −1 the extra electrons spread widely from each of the search's usual starting structures that settled in PBEsol, whose conduction band lies too low. So four distorted starting structures were relaxed again at a k-point where that band lies 0.83 eV higher. None gave a settled structure with those electrons localised in the gap. A DX centre isn't ruled out.", "These further numbers aren't settled. A state at a charge of 0 isn't counted, since some of the charge is in a band. If it is counted, then by HSE06's own states, at +1 and 0, (+1/0) lies 0.40 eV inside the conduction band. The energy of so spread an electron depends on the cell. At its one k-point, the perfect crystal's lowest empty level lies 0.65 eV above the conduction-band bottom, and the electron gains up to 0.15 eV by exchange with itself.", "The remaining notes are on the crystal's structure and ground state.", "At its size, the gap in r²SCAN is typically 20 to 40% too narrow, by our tests, and can be under half the real one."], "on_the_method": {"known_error": "Twenty donors' levels were 0.13 eV from measured ones on average, but the eight deeper than 0.1 eV were 0.3 off and the worst 1.2."}}, "run_times": {"this_property": ["Our DFT code, r²SCAN single point (12 atoms, 4×4×4 k-mesh): 7 s on 4 vCPUs (AMD EPYC).", "Our DFT code, HSE06 single point with band energies (12 atoms, 100 k-points, bands at 5 k-points): 63 s on 16 vCPUs (AMD EPYC).", "Our DFT code, r²SCAN single point with band energies (12 atoms, 5×5×5 k-mesh, bands at 4 k-points): 13 s on 4 vCPUs (AMD EPYC).", "Our DFT code, r²SCAN DFPT Γ-point phonons, permittivity and Born charges with their ground state (12 atoms, 135 k-points, 525-point k-mesh for the density and further k-points of its own for the field's response): 1.7 min on 16 vCPUs (AMD EPYC).", "pydefect, finite-size charge corrections, 11 runs: 2 s each on 4 vCPUs (Intel Xeon), summing to 22 s.", "Its runs, timed or not, include those on the perfect crystal, and the semilocal search for the defect's structures."]}}